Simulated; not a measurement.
{"formula": "Y4C3", "space_group": "I-43d", "property": "surface energy and band edges", "of": {"face": "(1 0 0)", "termination": "half a plane of C, with 2 Y at 0.35 Å beneath it as cut"}, "method": {"name": "r²SCAN on a slab, with HSE06 for the band edges that are marked so", "program": "dft", "known_error": "In our tests on ten faces, ionisation energies were on average 0.4 eV off in HSE06 and 0.8 in r²SCAN, and up to 1.1 and 1.7 too low (MgO), and seven faces' affinities 0.3 and 0.4 eV off on average, and up to 0.9 and 1.2; the surface energy is untested."}, "notes": ["The band edges given are the crystal's own.", "The surface stress is rough: in our test on one face of a metal, it went from 0.8 to 1.9 N/m with the mesh and the thickness.", "The cut leaves half of one plane on each side, and a face that ends in a whole plane can have very different values.", "The cut breaks 25.8 Y–C (2.43 to 3.08 Å) bonds per nm², for the two new faces together.", "The slab is bare and stoichiometric. A learned potential (PET-OMat) chose its cut and starting positions, from which r²SCAN relaxed it, with its middle held. A reconstruction may have been missed.", "The remaining notes are on the crystal's structure and ground state.", "In an intermetallic compound, boride, carbide or silicide of a transition metal, the gap in r²SCAN can be too wide as well as too narrow."], "caution": "Some of these results are doubtful; see the notes after them.", "values": {"surface_energy_J_per_m2": 1.38, "ionisation_energy_eV": 3.2, "electron_affinity_eV": 2.4, "ionisation_energy_hse06_eV": 3.37, "electron_affinity_hse06_eV": 2.23, "work_function_eV": 2.55, "gap_at_face_eV": 0.0, "tensile_surface_stress_averaged_over_directions_N_per_m": 1.2, "outer_atoms_move_out_from_slab_middle_A": {"C": -1.66}}, "structure": {"cell": {"a": 7.879}, "sites": [["Y", "16c", 0.0447, 0.0447, 0.0447], ["C", "12a", 0.375, 0, 0.25]], "relaxed_in": "r²SCAN", "starting_structure": "a calculated one from the Alexandria database", "slab": {"atoms": 70, "thickness_A": 19.7, "surface_cell": {"a": 7.88, "b": 7.88, "gamma": 90.0}}}, "ground_state": {"method": "r²SCAN", "program": "dft", "energy_above_hull_meV_per_atom": 52, "magnetic_order": "none"}, "notes_on_the_results": {"notes": ["Relaxing forms new C–C bonds of 1.47 Å.", "It moves C atoms by up to 2.4 Å, so the values are of a face that has rearranged, and may no longer end as it was cut.", "The face has states of its own at the Fermi level. Moments or a larger reconstruction could open a gap and lower the energy.", "HSE06 was run on a mesh that is coarse for a slab with no gap, so its band edges are less sure."]}, "run_times": {"this_property": ["The learned potential PET-OMat, first guess at the structure, which DFT may not use (14 atoms): 10 s on 4 vCPUs (AMD EPYC).", "The learned potential PET-OMat, screening and relaxations of candidate slabs, 3 runs (at most 128 atoms): from 2.2 min (1 face) to 4.5 min (9 faces) on 16 vCPUs (AMD EPYC), summing to 9.4 min.", "r²SCAN relaxation in a fixed cell, 11 runs (cell with vacuum): from 32 s (42 atoms, 9 k-points, 8 steps) to 4.1 min (84 atoms, 24 k-points, 6 steps) on 16 vCPUs (AMD EPYC), summing to 20 min.", "r²SCAN single point, 24 runs: from 12 s (14 atoms, 165 k-points) to 5.2 min (84 atoms, 40 k-points, cell with vacuum) on 16 vCPUs (AMD EPYC), summing to 44 min.", "r²SCAN single point, 3 runs (14 atoms): from 27 s (144 k-points) to 99 s (768 k-points) on 4 vCPUs (AMD EPYC), summing to 2.6 min.", "r²SCAN single point with band energies, 2 runs (cell with vacuum): 89 s (70 atoms, 16 k-points, bands at 16 k-points) and 5.0 min (84 atoms, 40 k-points, bands at 17 k-points) on 16 vCPUs (AMD EPYC).", "r²SCAN single point with band energies, 2 runs (14 atoms, bands at 1 k-point): 9 s (4×4×4 k-mesh) and 10 s (5×5×5 k-mesh) on 4 vCPUs (AMD EPYC).", "HSE06 single point, 5 runs: from 15 s (14 atoms, 4×4×4 k-mesh) to 3.4 min (56 atoms, 6 k-points, cell with vacuum) on 16 vCPUs (AMD EPYC), summing to 10 min.", "Together these used 24 vCPU-hours.", "These runs were for 6 cuts of its faces together."]}}